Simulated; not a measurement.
{"formula": "Nb3S4", "space_group": "P6_3/m", "property": "phonon spectrum", "method": {"name": "harmonic phonons by finite displacements in r²SCAN", "program": "The DFT code for the forces and phonopy 4.13 for the interpolation, with our own scripts for the force constants and sums", "known_error": "In our tests on crystals that r²SCAN makes metals without moments, the entropy at 298 K was typically 2% from the measured one and at worst 13% too low (13 crystals), the highest optical frequency at Γ, without any longitudinal shift, typically 4% and at worst 14% (14), and the zone's boundary wasn't tested."}, "notes": ["The force constants are from frozen waves at 4 distinct wavevectors, on a superlattice that is at least 6 Å across.", "The electrons are smeared by 0.15 eV, which weakens any anomaly that comes from the Fermi surface.", "On a superlattice under 10 Å across the displacements may be off by 5% or more, since it has few of the long waves on which they rest.", "The sums over the modes are given whether or not the crystal survives to each temperature, and leave out anharmonicity, thermal expansion and the electrons' part.", "The k-points can move a metal's low modes far: in our tests a denser mesh raised one by half in one metal, and made a large imaginary one real in another.", "An instability that the Fermi surface causes between the calculated wavevectors could be missed, as could a weak one to a uniform strain.", "The Debye temperature is that of a Debye spectrum with the same mean frequency, and can lie far from the usual one, which rests on the sound waves.", "The dispersion's lines are in the reciprocal axes of the conventional cell, and run from Γ up to the wave that doubles the primitive cell. A point with * is interpolated, which is least sure for the lowest branches, and can make a real mode imaginary. On a superlattice under 10 Å across, a low mode with * can be off by half or more, as one was in our test of HfVGe."], "values": {"has_imaginary_modes": false, "highest_frequency_cm-1": 405, "optical_frequencies_at_gamma_cm-1": [88, 119, 119, 132, 132, 145, 145, 154, 154, 163, 170, 176, 186, 186, 213, 285, 285, 292, 297, 302, 302, 306, 308, 308, 309, 309, 310, 310, 319, 327, 327, 332, 332, 365, 376, 376, 404, 404, 405], "frequencies_at_zone_boundary_cm-1": {"M": [42, 62, 76, 84, 88, 107, 115, 116, 149, 153, 154, 161, 164, 173, 173, 188, 189, 197, 283, 288, 294, 294, 298, 302, 303, 305, 306, 306, 310, 310, 315, 317, 329, 330, 332, 334, 368, 373, 378, 403, 403, 405], "L": [61, 61, 105, 105, 110, 110, 149, 149, 158, 158, 161, 161, 174, 174, 183, 183, 188, 188, 276, 276, 287, 287, 290, 290, 298, 298, 300, 300, 337, 337, 338, 338, 340, 340, 354, 354, 365, 365, 366, 366, 366, 366], "A": [63, 63, 113, 113, 113, 113, 146, 146, 146, 146, 162, 162, 180, 180, 183, 183, 183, 183, 273, 273, 291, 291, 291, 291, 300, 300, 300, 300, 333, 333, 341, 341, 341, 341, 354, 354, 365, 365, 366, 366, 366, 366]}, "dispersion_cm-1": {"(ζ, 0, 0)": {"ζ = 0": [0, 0, 0, 88, 119, 119, 132, 132, 145, 145, 153, 153, 163, 170, 176, 186, 186, 213, 285, 285, 292, 297, 302, 302, 306, 308, 308, 309, 309, 310, 310, 319, 327, 327, 332, 332, 365, 376, 376, 404, 404, 405], "ζ = 1/4*": [30, 36, 51, 78, 107, 117, 121, 128, 147, 154, 157, 158, 164, 164, 173, 187, 188, 206, 284, 287, 292, 295, 302, 303, 304, 306, 306, 307, 309, 311, 313, 318, 328, 329, 332, 333, 366, 375, 377, 404, 404, 405], "ζ = 1/2": [42, 62, 76, 84, 88, 107, 115, 116, 149, 153, 154, 161, 164, 173, 173, 188, 189, 197, 283, 288, 294, 294, 298, 302, 303, 305, 306, 306, 310, 310, 315, 317, 329, 330, 332, 334, 368, 373, 378, 403, 403, 405]}, "(ζ, ζ, 0)": {"ζ = 0": [0, 0, 0, 88, 119, 119, 132, 132, 145, 145, 153, 153, 163, 170, 176, 186, 186, 213, 285, 285, 292, 297, 302, 302, 306, 308, 308, 309, 309, 310, 310, 319, 327, 327, 332, 332, 365, 376, 376, 404, 404, 405], "ζ = 1/3*": [65, 65, 76, 76, 83, 94, 112, 137, 137, 151, 157, 162, 162, 175, 175, 190, 190, 190, 282, 291, 291, 297, 297, 301, 304, 304, 304, 306, 306, 313, 316, 316, 329, 331, 331, 334, 371, 371, 378, 403, 404, 404], "ζ = 1/2": [42, 62, 76, 84, 88, 107, 115, 116, 149, 153, 154, 161, 164, 173, 173, 188, 189, 197, 283, 288, 294, 294, 298, 302, 303, 305, 306, 306, 310, 310, 315, 317, 329, 330, 332, 334, 368, 373, 378, 403, 403, 405]}, "(0, 0, ζ)": {"ζ = 0": [0, 0, 0, 88, 119, 119, 132, 132, 145, 145, 153, 153, 163, 170, 176, 186, 186, 213, 285, 285, 292, 297, 302, 302, 306, 308, 308, 309, 309, 310, 310, 319, 327, 327, 332, 332, 365, 376, 376, 404, 404, 405], "ζ = 1/4*": [68, 93, 93, 101, 117, 117, 144, 144, 147, 149, 149, 153, 153, 170, 175, 193, 193, 204, 281, 281, 283, 283, 294, 294, 304, 304, 315, 315, 315, 315, 329, 329, 332, 336, 336, 340, 365, 368, 368, 389, 389, 389], "ζ = 1/2": [63, 63, 113, 113, 113, 113, 146, 146, 146, 146, 162, 162, 180, 180, 183, 183, 183, 183, 273, 273, 291, 291, 291, 291, 300, 300, 300, 300, 333, 333, 341, 341, 341, 341, 354, 354, 365, 365, 366, 366, 366, 366]}}, "density_of_states": {"bin_width_cm-1": 25, "percent_of_modes": [0, 1, 4, 3, 6, 7, 13, 8, 1, 0, 0, 16, 13, 13, 9, 4, 2]}, "mean_frequency_cm-1": 247, "mean_frequency_by_element_cm-1": {"Nb": 181, "S": 296}, "debye_temperature_of_the_mean_frequency_K": 474, "widest_gap_cm-1": 60, "branch_groups": [{"branches": 18, "range_cm-1": [0, 213], "kinetic_energy_percent": {"Nb": 78, "S": 22}}, {"branches": 18, "range_cm-1": [273, 354], "kinetic_energy_percent": {"S": 83, "Nb": 17}}, {"branches": 6, "range_cm-1": [364, 405], "kinetic_energy_percent": {"S": 84, "Nb": 16}}], "zero_point_energy_meV_per_atom": 45.9, "vibrational_free_energy_meV_per_atom": {"50 K": 46, "100 K": 44, "200 K": 32, "298 K": 10, "600 K": -96, "1000 K": -295}, "vibrational_entropy_J_per_K_mol_atoms": {"50 K": 1.6, "100 K": 6.4, "200 K": 16.8, "298 K": 25.0, "600 K": 41.2, "1000 K": 53.7}, "isochoric_heat_capacity_J_per_K_mol_atoms": {"50 K": 3.7, "100 K": 10.6, "200 K": 18.9, "298 K": 21.9, "600 K": 24.1, "1000 K": 24.6}, "isochoric_specific_heat_at_298_K_J_per_g_K": 0.376, "mean_on_site_force_constant_N_per_m": {"Nb": 222, "S": 177}, "rms_displacement_along_one_axis_at_298_K_Å": {"Nb": 0.073, "S": 0.075}, "rms_displacement_along_one_axis_at_0_K_Å": {"Nb": 0.036, "S": 0.046}, "rms_displacement_by_axis_at_298_K_Å": {"Nb": {"c": 0.087, "perpendicular to c": 0.066}, "S": {"c": 0.074, "perpendicular to c": 0.075}}}, "structure": {"cell": {"a": 9.648, "c": 3.385}, "sites": [["Nb", "6h", 0.4852, 0.1117, 0.25], ["S", "2c", "1/3", "2/3", 0.25], ["S", "6h", 0.3461, 0.2882, 0.25]], "relaxed_in": "r²SCAN", "starting_structure": "a calculated one from the Materials Project"}, "ground_state": {"method": "r²SCAN", "program": "dft", "energy_above_hull_meV_per_atom": 0, "magnetic_order": "none"}, "notes_on_the_results": {"notes": ["The zone's boundary is listed only where a wave doubles the cell. The softest mode there has 68% of its kinetic energy on Nb and 32% on S, and moves the atoms mostly perpendicular to c."]}, "run_times": {"this_property": ["r²SCAN single point (14 atoms, 192 k-points): 8 s on 4 vCPUs (AMD EPYC).", "r²SCAN single point, 39 runs: from 13 s (14 atoms, 192 k-points) to 1.7 min (28 atoms, 96 k-points) on 16 vCPUs, summing to 24 min.", "phonopy, phonon spectrum and thermal properties from given force constants (14 atoms): 2 s on 4 vCPUs (AMD EPYC).", "phonopy, phonon density of states from given force constants (14 atoms): 1 s on 4 vCPUs (AMD EPYC).", "phonopy, phonon dispersion from given force constants (14 atoms): 1 s on 4 vCPUs (AMD EPYC).", "Together these used 6.3 vCPU-hours."]}}